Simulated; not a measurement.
{"formula": "Zn3TeS2", "space_group": "Cc", "property": "relaxed structure and formation energy", "method": {"name": "r²SCAN", "program": "dft", "known_error": "On compounds other than oxides and halides in our tests, it missed measured formation enthalpies by 0.06 eV per atom and volumes by 1.6% on average. Its competing phases and elements may have used any of our builds. Put on one zero, their energies agreed within 0.13 meV per atom in nine of ten, but about one magnetic run in fifty ended in another state."}, "notes": ["A learned potential took the relaxation's first steps, and DFT finished it. No distortion of lower symmetry was looked for, except any that an order of spins or orbitals brings, so the crystal may be unstable against one.", "The values with spin–orbit coupling rest on a further run, with no atom moved. All the others leave it out.", "The hull is built from a list of measured and predicted phases of these elements, in the same method. Most of those were relaxed by a learned potential and then loosely by DFT, which in a few left the potential's cell as it was.", "A label such as Zn1 counts that element's sites, in the structure's order.", "The formation energy is relative to hcp Zn, trigonal Te and orthorhombic S₈.", "Our list of phases has no other structure of this formula, so none was compared.", "The gap in r²SCAN is typically 20 to 30% too narrow, by our tests."], "values": {"formation_energy_eV_per_atom": -0.802, "energy_above_hull_meV_per_atom": 42, "cohesive_energy_eV_per_atom": 2.9, "band_gap_eV": 2.05, "gap_is_direct": true, "least_direct_gap_eV": 2.05, "density_g_per_cm3": 4.82, "volume_Å3_per_atom": 22.28, "magnetic_order": "none", "formation_energy_with_spin_orbit_eV_per_atom": -0.799, "band_gap_with_spin_orbit_eV": 1.95, "least_direct_gap_with_spin_orbit_eV": 1.95, "dimensions_of_bonding": 3, "is_polar": true, "nearest_neighbours_Å": {"Zn–S": 2.34, "Zn–Te": 2.59}, "neighbours": {"Zn1": "3 S (1 at 2.35 and 2 at 2.37 Å) and 1 Te at 2.61 Å [ZnS₃Te tetrahedron, angles 105 to 114°]", "Zn2": "3 S (1 at 2.36 and 2 at 2.38 Å) and 1 Te at 2.61 Å [ZnS₃Te tetrahedron, angles 103 to 115°]", "Zn3": "2 S at 2.34 Å (120° apart) and 2 Te at 2.59 and 2.63 Å [ZnS₂Te₂ tetrahedron, angles 100 to 120°]", "Te": "4 Zn (1 at 2.59, 2 at 2.61 and 1 at 2.63 Å)", "S1": "4 Zn (1 at 2.34, 1 at 2.35 and 2 at 2.38 Å)", "S2": "4 Zn (1 at 2.34, 1 at 2.36 and 2 at 2.37 Å)"}, "shortest_distances_of_other_pairs_Å": {"Zn–Zn": 3.68}, "lowest_mixture_of_other_formulas": [{"formula": "ZnS", "space_group": "F-43m", "share_of_atoms": 0.667, "formation_energy_eV_per_atom": -0.982, "structure_is_from": "the Materials Project"}, {"formula": "ZnTe", "space_group": "F-43m", "share_of_atoms": 0.333, "formation_energy_eV_per_atom": -0.568, "structure_is_from": "the Materials Project"}], "energy_above_that_mixture_meV_per_atom": 42}, "structure": {"cell": {"a": 6.892, "b": 11.947, "c": 6.883, "beta": 109.35}, "sites": [["Zn", "4a", 0, 0.0813, 0], ["Zn", "4a", 0.0364, 0.2355, 0.5024], ["Zn", "4a", 0.0448, 0.3992, 0.0326], ["Te", "4a", 0.4021, 0.0859, 0.1348], ["S", "4a", 0.4005, 0.2568, 0.6369], ["S", "4a", 0.4021, 0.4171, 0.1359]], "relaxed_in": "r²SCAN", "before_relaxation": {"source": "a calculated one from the Alexandria database", "space_group": "Cc", "cell": {"a": 6.961, "b": 12.073, "c": 6.95, "beta": 109.31}, "sites": [["Zn", "4a", 0, 0.0816, 0], ["Zn", "4a", 0.0357, 0.2359, 0.5022], ["Zn", "4a", 0.0447, 0.3994, 0.0317], ["Te", "4a", 0.4018, 0.0857, 0.1343], ["S", "4a", 0.4002, 0.2566, 0.6364], ["S", "4a", 0.4019, 0.4171, 0.1355]]}}, "notes_on_the_results": {"notes": ["Through their 1 Te and 3 S, Zn1 and Zn2 each share corners with 12 Zn (Zn–S/Te–Zn 103 to 114°). Through its 2 Te and 2 S, Zn3 shares corners with 12 Zn (Zn–S/Te–Zn 103 to 113°).", "No moments survive from a start with parallel spins.", "The band gap is direct, at Γ."]}, "run_times": {"relaxation_and_ground_state": ["The learned potential PET-MAD, first guess at the structure, which DFT may not use (12 atoms): 10 s on 4 vCPUs (Intel Xeon).", "r²SCAN single point, 3 runs (12 atoms): from 8 s (3×3×3 k-mesh) to 35 s (160 k-points) on 4 vCPUs, summing to 59 s.", "r²SCAN relaxation (12 atoms, 36 k-points, 4 steps): 15 s on 4 vCPUs (AMD EPYC).", "r²SCAN single point with band energies (12 atoms, 36 k-points, bands at 68 k-points): 10 s on 16 vCPUs (AMD EPYC).", "r²SCAN single point with band energies (12 atoms, 36 k-points, bands at 5 k-points): 8 s on 4 vCPUs (AMD EPYC).", "r²SCAN+SOC single point with band energies (12 atoms, 3×3×3 k-mesh, bands at 11 k-points): 15 s on 16 vCPUs (AMD EPYC).", "Together these used 13 vCPU-minutes."]}}